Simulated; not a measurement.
{"formula": "LuNi2Si2", "space_group": "I4/mmm", "property": "surface energy and work function", "of": {"face": "(1 0 1)", "termination": "half a plane of Lu, with Ni at 0.90 Å beneath it as cut"}, "method": {"name": "r²SCAN on a slab", "program": "dft", "known_error": "In our r²SCAN tests, work functions were 0.2 eV too low on average and up to 0.7 (37 faces of 16 crystals), and five elements' mean surface energies within 21% of measurement; compounds' are untested."}, "notes": ["The slab has no spin, so any moment that Ni would take up at the face is left out.", "The surface stress is rough: in our test on one face of a metal, it went from 0.8 to 1.9 N/m with the mesh and the thickness.", "The cut leaves half of one plane on each side, and a face that ends in a whole plane can have very different values.", "The cut breaks 20.2 Lu–Ni (3.06 Å), 20.2 Lu–Si (2.99 Å), 10.1 Ni–Ni (2.75 Å) and 10.1 Ni–Si (2.27 Å) bonds per nm², for the two new faces together.", "The slab is bare and stoichiometric. A learned potential (PET-OMat) chose its cut and starting positions, from which r²SCAN relaxed it. A reconstruction may have been missed, and no other thickness was tried."], "structure": {"cell": {"a": 3.884, "c": 9.451}, "sites": [["Lu", "2a", 0, 0, 0], ["Ni", "4d", 0, 0.5, 0.25], ["Si", "4e", 0, 0, 0.3747]], "relaxed_in": "r²SCAN", "starting_structure": "a calculated one from the Materials Project", "slab": {"atoms": 40, "thickness_A": 14.4, "surface_cell": {"a": 3.88, "b": 10.22, "gamma": 90.0}}}, "values": {"surface_energy_J_per_m2": 2.01, "work_function_eV": 3.6, "tensile_surface_stress_averaged_over_directions_N_per_m": 0.6, "outer_atoms_move_out_from_slab_middle_A": {"Lu": -0.3}}, "ground_state": {"method": "r²SCAN", "program": "dft", "energy_above_hull_meV_per_atom": 0, "magnetic_order": "none"}, "notes_on_the_results": {"notes": ["Another cut of this face gives 2.05 J/m², as the mean of its two sides."]}, "run_times": {"this_property": ["The learned potential PET-OMat, first guess at the structure, which DFT may not use (5 atoms): 10 s on 4 vCPUs (AMD EPYC).", "The learned potential PET-OMat, screening and relaxations of candidate slabs, 3 runs (at most 112 atoms): from 34 s (1 face) to 2.8 min (13 faces) on 16 vCPUs (AMD EPYC), summing to 4.0 min.", "r²SCAN relaxation in a fixed cell, 5 runs (cell with vacuum): from 16 s (15 atoms, 100 k-points, 4 steps) to 69 s (40 atoms, 40 k-points, 5 steps) on 16 vCPUs, summing to 3.6 min.", "r²SCAN single point, 6 runs: from 20 s (10 atoms, 1,372 k-points) to 82 s (40 atoms, 84 k-points, cell with vacuum) on 16 vCPUs (AMD EPYC), summing to 4.8 min.", "r²SCAN single point, 4 runs: from 13 s (5 atoms, 14×14×14 k-mesh) to 77 s (15 atoms, 196 k-points, cell with vacuum) on 4 vCPUs (AMD EPYC), summing to 3.4 min.", "Together these used 3.6 vCPU-hours.", "These runs were for 5 cuts of its faces together."]}}